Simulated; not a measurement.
{"formula": "TlCd2F5", "space_group": "Cmcm", "property": "band gap", "method": {"name": "HSE06, without phonons or spin–orbit coupling, but for the values that name the coupling", "program": "dft"}, "notes": ["HSE06's band edges were sought on its k-mesh, at points where the ground state's bands lie at or near their edges, and where its own levels pointed to a narrower gap. So a place that symmetry doesn't fix is usually taken from those bands, and is only rough.", "The change that spin–orbit coupling makes to the gap is from HSE06 made self-consistent with it.", "In our tests on five halides of Tl or Pb, HSE06's gap with the coupling was 0.4 to 1.0 eV narrower than the measured one.", "Coordinates of k are in the reciprocal axes of the conventional cell."], "values": {"band_gap_eV": 4.32, "gap_type": "indirect", "valence_top_at": "near k = (0.55, 0.08, 0)", "conduction_bottom_at": "Γ", "least_direct_gap_eV": 4.86, "least_direct_gap_at": "zone-boundary point k = (0, 1, 0)", "band_gap_with_spin_orbit_eV": 4.26, "least_direct_gap_with_spin_orbit_eV": 4.79}, "structure": {"cell": {"a": 4.419, "b": 11.247, "c": 11.186}, "sites": [["Tl", "4c", 0, 0.0677, 0.25], ["Cd", "8f", 0, 0.3569, 0.0612], ["F", "4c", 0, 0.2997, 0.25], ["F", "8f", 0, 0.1748, 0.5276], ["F", "8f", 0, 0.4529, 0.6128]], "relaxed_in": "r²SCAN", "starting_structure": "a calculated one from the Alexandria database"}, "ground_state": {"method": "r²SCAN", "program": "dft", "energy_above_hull_meV_per_atom": 48, "band_gap_eV": 3.52, "band_gap_with_spin_orbit_eV": 3.46, "magnetic_order": "none"}, "notes_on_the_results": {"on_the_method": {"known_error": "In our tests on ten ionic halides to which it gave 4 to 6 eV, HSE06 was 1.1 to 2.6 eV narrower than the measured band gap."}}, "run_times": {"this_property": ["HSE06 single point with band energies, 2 runs (16 atoms, 24 k-points): 22 s (bands at 1 k-point) and 26 s (bands at 4 k-points) on 16 vCPUs (Intel Xeon).", "HSE06+SOC single point with band energies (16 atoms, 24 k-points, bands at 1 k-point): 77 s on 32 vCPUs (Intel Xeon).", "Together these used 54 vCPU-minutes."]}}